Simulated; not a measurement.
{"material": "amorphous SiO₂/largely crystalline HfO₂ with an oxide layer of 50% Ga and 50% Gd", "family": "dipole layers between amorphous silica and largely crystalline hafnia", "design": {"dopant": "Ga", "codopant": "Gd", "share": 50}, "added_cations_1e14_per_cm2": {"Ga": 3.63, "Gd": 3.63}, "method": "Learned potentials made this structure. NEP89 quenched the two films, and PET-MAD relaxed them, and then, with every mass set to 25 u, melted the middle of the stack at 5000 K, held it at 3200 K for 4.5 ps, cooled it to 1400 K in 9 ps and then to 100 K, and relaxed it. r²SCAN in VASP at 420 eV (PAW, Γ point, dipole correction) then relaxed it for up to 12 steps, towards 0.12 eV/Å. Atoms tagged 0 stayed where the potentials put them, and those tagged 2 moved as one body. A threshold shift is the vacuum step of a blank, which is the same stack with a layer of HfO₂, less this stack's. The learned potential is poor for open 4f shells, so it melted Y in place of Gd, and only the DFT relaxation tells the two apart. There Gd is trivalent, with its 4f electrons held in the core, so their levels are left out of the gap. Our DFT code has no PAW file of Eu, Gd or Yb with 4f in the core, so VASP calculated these cells. The undoped ones are our DFT code's.", "check_against_measurements": "This method missed its check: for six elements, differences between mean shifts were 0.32 V off, where 0.25 was allowed and predicting no change gives 0.44. That supports a large change's direction, and not its size. The other quantities are unchecked. No measured shift was compared for Ga. Measured with Gd alone, in other stacks: about −0.35 V from a cap of unknown dose, though +0.11 V without the gate's silicon overlayer (Caraveo-Frescas et al., Applied Physics Letters, 2012).", "limits": "There is no silicon channel, gate metal or fixed charge, and the layer was put at the interface by hand. The potentials have no explicit long-range electrostatics. PET-MAD's energies favour large dipoles more than r²SCAN's do, so it probably exaggerates differences between layers. The slab's free faces can set its gap. The melt's height is fixed by an assumed volume for each oxide, which the added thickness mostly repeats.", "note": "This is one small glass. Its step scatters from glass to glass by 0.6 to 1.2 V, depending on the layer, so only the mean of many is a prediction. A state's shares are of its weight inside VASP's PAW spheres, and another division would give other shares.", "zero_of_the_shifts": "The blank only adds HfO₂ to HfO₂, which should shift nothing, yet its vacuum step lies 0.26 ± 0.05 V from that of the stack with no layer, for an unknown cause. So the zero of these shifts is unsure by about that much, and those from the blank were mostly more negative than the measured ones. This layer's mean shift is negative from the blank and positive from the stack with no layer, so the calculation doesn't show which way it moves a threshold.", "threshold_shift_of_all_cells_V": {"mean": -0.247, "standard_error": 0.072, "cells": 127, "mean_from_the_stack_with_no_layer": 0.017}, "r2SCAN": {"vacuum_step_hafnia_less_silica_eV": -1.039, "slab_gap_eV": 4.4, "highest_filled_state_shares": {"O": 0.93, "Si": 0.0, "Hf": 0.06, "Gd": 0.0, "Ga": 0.01}, "lowest_empty_state_shares": {"O": 0.17, "Si": 0.0, "Hf": 0.76, "Gd": 0.01, "Ga": 0.05}, "threshold_shift_V": -0.3, "largest_force_left_eV_per_angstrom": 0.289, "dopants": {"Ga": {"effective_coordination_number": 4.16, "oxygen_bond_angstrom": 1.887, "share_of_its_oxygens_on_Si": 0.25, "share_of_its_oxygens_on_Hf": 0.69}, "Gd": {"effective_coordination_number": 5.11, "oxygen_bond_angstrom": 2.292, "share_of_its_oxygens_on_Si": 0.71, "share_of_its_oxygens_on_Hf": 0.35}}, "Si_O_Si_bridges": 38, "oxygens_on_one_Si": 20, "O_O_bonds": 0}, "structure_from_the_learned_potentials": {"cell_angstrom": [10.5, 10.5, 29.0], "elements": "O Si O O O O Si O O O Si O O O Si O O Si O Si O Si O O O Si O Si Si O Si Si O O O O Si O O O O O Si O O O O O Si Si Si Si O O O O O O O O Si O O Si Si Si O O Si O Si O Hf O O O Hf Hf Hf O O O Hf Hf O O O Hf Hf O O Hf O O O O Hf O O Hf Hf Hf O O O O O O Hf O Hf O O O O O Hf O Hf Hf O Hf O Hf O O O O O O Hf O Hf O O O O O Hf Hf O O O O O O Gd Ga Ga O Ga O O O O Ga O O O Gd Gd Gd O O", "tags": "10101111011001011011101010001011110111000010000100101010010000010110110022222221112212211212111112211222112221112121212121212121221122121211121111111111111111111111", "positions_angstrom": [[6.444, 0.483, 19.273], [9.276, 6.598, 8.871], [7.44, 9.595, 10.258], [2.996, 5.014, 5.154], [9.651, 7.699, 13.828], [9.508, 10.427, 12.602], [10.35, 6.276, 13.895], [7.697, 0.306, 15.388], [1.563, 6.036, 6.885], [8.612, 6.268, 10.312], [10.38, 1.26, 12.185], [9.256, 2.443, 7.439], [2.486, 1.594, 8.879], [7.078, 2.357, 16.933], [8.118, 1.306, 7.328], [4.799, 8.609, 10.974], [1.438, 6.585, 13.618], [5.619, 5.34, 8.425], [5.349, 0.694, 10.409], [4.22, 10.023, 10.486], [7.698, 4.117, 11.706], [3.418, 9.474, 7.408], [3.46, 1.454, 13.777], [8.483, 7.932, 8.353], [2.451, 9.252, 13.65], [4.455, 5.193, 5.857], [5.246, 6.572, 5.495], [1.819, 4.564, 6.222], [8.255, 1.308, 16.589], [4.248, 5.209, 7.515], [2.601, 0.282, 13.003], [1.524, 2.624, 9.803], [4.621, 2.647, 15.744], [2.432, 0.987, 16.121], [0.328, 7.123, 8.818], [3.073, 0.09, 11.488], [6.377, 9.71, 15.416], [2.444, 3.607, 10.722], [0.644, 3.569, 8.726], [4.739, 2.2, 7.571], [10.146, 8.079, 6.444], [4.772, 8.794, 6.832], [8.329, 5.586, 11.825], [6.522, 4.073, 7.906], [7.016, 1.912, 6.294], [3.622, 9.763, 9.011], [6.17, 6.789, 7.953], [7.694, 1.569, 11.205], [5.922, 2.996, 6.815], [5.887, 7.631, 6.58], [6.955, 0.606, 10.162], [8.675, 8.676, 6.927], [0.467, 1.678, 10.691], [8.685, 10.321, 6.976], [9.506, 2.519, 12.75], [0.257, 4.085, 6.119], [2.465, 3.141, 6.743], [9.731, 5.481, 12.61], [2.119, 8.528, 7.261], [7.323, 1.287, 8.742], [10.026, 3.853, 7.572], [3.101, 0.407, 6.675], [5.366, 3.873, 5.555], [2.691, 7.624, 13.86], [0.922, 7.451, 7.324], [7.921, 2.634, 12.366], [3.92, 6.92, 13.088], [9.201, 5.213, 7.972], [3.143, 2.178, 15.218], [5.339, 5.51, 10.0], [3.167, 1.871, 7.423], [7.318, 8.254, 6.09], [9.786, 2.514, 22.316], [8.431, 9.518, 23.777], [3.181, 6.014, 23.786], [8.431, 6.013, 23.778], [9.799, 6.013, 22.309], [7.13, 4.261, 23.416], [9.799, 9.515, 22.308], [9.704, 6.009, 20.089], [4.032, 0.615, 18.231], [7.183, 5.859, 20.05], [1.884, 7.763, 23.416], [7.136, 7.764, 23.408], [10.073, 4.348, 17.933], [8.373, 0.778, 21.826], [5.981, 2.516, 23.844], [8.656, 4.316, 16.24], [8.474, 4.287, 19.618], [3.123, 4.256, 21.835], [1.796, 9.561, 20.133], [1.876, 0.766, 23.424], [7.094, 2.803, 19.586], [4.378, 6.074, 20.065], [9.566, 2.522, 20.167], [0.998, 0.475, 18.164], [5.848, 6.056, 18.521], [0.729, 2.514, 23.846], [5.652, 4.261, 22.032], [3.169, 4.378, 19.572], [0.549, 6.169, 18.409], [4.547, 6.014, 22.314], [0.403, 4.261, 22.033], [5.991, 6.019, 23.836], [10.298, 9.67, 15.861], [1.979, 2.766, 18.82], [3.135, 7.766, 21.832], [5.651, 0.768, 22.032], [4.534, 2.515, 22.323], [9.508, 2.327, 16.161], [2.633, 0.797, 19.664], [1.797, 6.058, 19.964], [5.992, 9.512, 23.838], [8.816, 0.455, 17.829], [5.662, 7.766, 22.02], [6.667, 7.982, 18.826], [7.13, 0.767, 23.415], [4.167, 2.468, 20.154], [4.546, 9.516, 22.316], [9.146, 9.461, 14.318], [3.172, 2.517, 23.804], [2.825, 7.936, 19.754], [8.374, 4.255, 21.827], [1.008, 2.259, 17.11], [0.74, 6.017, 23.84], [9.139, 9.55, 20.168], [3.18, 9.517, 23.788], [4.349, 9.393, 20.212], [0.403, 0.768, 22.033], [3.122, 0.778, 21.837], [5.509, 2.223, 18.461], [1.169, 1.001, 13.117], [1.878, 4.261, 23.422], [8.423, 2.516, 23.795], [4.985, 9.886, 14.671], [0.413, 7.765, 22.023], [4.082, 7.923, 18.072], [8.386, 7.766, 21.822], [8.332, 0.924, 19.76], [8.392, 7.66, 19.741], [5.85, 9.69, 16.941], [0.739, 9.511, 23.839], [5.247, 6.198, 16.445], [1.53, 7.991, 17.976], [2.386, 5.339, 17.667], [4.843, 4.176, 18.384], [3.862, 4.976, 11.641], [5.534, 9.448, 18.784], [3.474, 6.521, 16.828], [9.972, 5.49, 15.276], [5.83, 3.352, 14.521], [7.144, 4.676, 15.0], [1.966, 3.246, 15.598], [7.234, 8.488, 14.76], [4.942, 4.508, 13.388], [0.143, 9.327, 17.651], [9.599, 7.737, 18.119], [7.6, 5.047, 17.776], [6.963, 2.304, 13.597], [5.918, 6.453, 14.268], [6.576, 7.718, 10.411], [3.605, 9.66, 16.372], [7.177, 6.608, 12.34], [2.963, 7.647, 15.481]]}, "structure_after_r2SCAN": {"cell_angstrom": [10.5, 10.5, 29.0], "elements": "O Si O O O O Si O O O Si O O O Si O O Si O Si O Si O O O Si O Si Si O Si Si O O O O Si O O O O O Si O O O O O Si Si Si Si O O O O O O O O Si O O Si Si Si O O Si O Si O Hf O O O Hf Hf Hf O O O Hf Hf O O O Hf Hf O O Hf O O O O Hf O O Hf Hf Hf O O O O O O Hf O Hf O O O O O Hf O Hf Hf O Hf O Hf O O O O O O Hf O Hf O O O O O Hf Hf O O O O O O Gd Ga Ga O Ga O O O O Ga O O O Gd Gd Gd O O", "tags": "10101111011001011011101010001011110111000010000100101010010000010110110022222221112212211212111112211222112221112121212121212121221122121211121111111111111111111111", "positions_angstrom": [[6.761, 0.57, 19.037], [9.276, 6.598, 8.871], [7.517, 9.621, 10.27], [2.996, 5.014, 5.154], [10.122, 7.777, 13.52], [9.77, 10.456, 12.565], [10.653, 6.293, 13.669], [8.028, 0.322, 15.084], [1.563, 6.036, 6.885], [8.654, 6.246, 10.292], [10.529, 1.339, 12.197], [9.256, 2.443, 7.439], [2.486, 1.594, 8.879], [7.284, 2.492, 16.524], [8.118, 1.306, 7.328], [4.87, 8.704, 10.952], [1.761, 6.47, 13.351], [5.619, 5.34, 8.425], [5.412, 0.752, 10.378], [4.279, 10.093, 10.444], [7.793, 4.132, 11.705], [3.418, 9.474, 7.408], [3.718, 1.221, 13.914], [8.483, 7.932, 8.353], [2.592, 9.244, 13.524], [4.455, 5.193, 5.857], [5.246, 6.572, 5.495], [1.819, 4.564, 6.222], [8.482, 1.439, 16.24], [4.248, 5.209, 7.515], [2.72, 0.308, 12.962], [1.563, 2.659, 9.788], [4.805, 2.626, 15.793], [2.582, 1.039, 16.147], [0.328, 7.123, 8.818], [3.146, 0.204, 11.435], [6.828, 9.6, 15.246], [2.496, 3.632, 10.685], [0.644, 3.569, 8.726], [4.739, 2.2, 7.571], [10.146, 8.079, 6.444], [4.772, 8.794, 6.832], [8.456, 5.584, 11.802], [6.522, 4.073, 7.906], [7.016, 1.912, 6.294], [3.622, 9.763, 9.011], [6.17, 6.789, 7.953], [7.787, 1.58, 11.212], [5.922, 2.996, 6.815], [5.887, 7.631, 6.58], [7.023, 0.629, 10.18], [8.675, 8.676, 6.927], [0.527, 1.738, 10.69], [8.685, 10.321, 6.976], [9.59, 2.544, 12.776], [0.257, 4.085, 6.119], [2.465, 3.141, 6.743], [9.918, 5.462, 12.477], [2.119, 8.528, 7.261], [7.323, 1.287, 8.742], [10.026, 3.853, 7.572], [3.101, 0.407, 6.675], [5.366, 3.873, 5.555], [2.927, 7.61, 13.632], [0.922, 7.451, 7.324], [8.005, 2.648, 12.369], [4.158, 6.984, 12.813], [9.201, 5.213, 7.972], [3.326, 2.178, 15.234], [5.359, 5.502, 10.002], [3.167, 1.871, 7.423], [7.318, 8.254, 6.09], [10.172, 2.601, 22.028], [8.817, 9.605, 23.489], [3.566, 6.1, 23.499], [8.816, 6.1, 23.49], [10.184, 6.1, 22.022], [7.515, 4.348, 23.128], [10.184, 9.602, 22.02], [10.071, 6.077, 19.809], [4.324, 0.676, 18.017], [7.577, 5.93, 19.831], [2.27, 7.85, 23.129], [7.521, 7.851, 23.12], [10.479, 4.324, 17.68], [8.758, 0.865, 21.539], [6.367, 2.603, 23.557], [8.965, 4.415, 15.977], [8.86, 4.334, 19.374], [3.508, 4.343, 21.548], [2.175, 9.639, 19.849], [2.262, 0.853, 23.136], [7.492, 2.869, 19.182], [4.744, 6.192, 19.773], [9.923, 2.6, 19.907], [1.134, 0.65, 18.138], [6.263, 6.059, 18.324], [1.114, 2.601, 23.558], [6.037, 4.348, 21.744], [3.541, 4.46, 19.325], [0.915, 6.218, 18.183], [4.932, 6.101, 22.026], [0.788, 4.348, 21.746], [6.376, 6.106, 23.548], [10.763, 9.705, 15.738], [2.314, 2.88, 18.652], [3.521, 7.853, 21.544], [6.036, 0.855, 21.744], [4.92, 2.602, 22.035], [9.748, 2.445, 15.852], [2.945, 0.919, 19.433], [2.169, 6.139, 19.724], [6.378, 9.599, 23.55], [9.019, 0.645, 17.52], [6.047, 7.852, 21.732], [7.018, 8.04, 18.523], [7.515, 0.854, 23.127], [4.534, 2.546, 19.886], [4.932, 9.602, 22.028], [9.575, 9.436, 14.265], [3.558, 2.604, 23.517], [3.208, 8.03, 19.5], [8.759, 4.342, 21.54], [1.16, 2.408, 17.043], [1.125, 6.104, 23.553], [9.484, 9.629, 19.853], [3.566, 9.604, 23.5], [4.749, 9.423, 19.976], [0.788, 0.855, 21.745], [3.507, 0.864, 21.549], [5.801, 2.25, 18.161], [1.375, 1.182, 13.112], [2.263, 4.348, 23.135], [8.808, 2.603, 23.508], [5.496, 9.293, 14.394], [0.799, 7.852, 21.736], [4.377, 8.18, 17.755], [8.772, 7.853, 21.535], [8.662, 1.014, 19.467], [8.74, 7.734, 19.463], [6.166, 9.969, 16.666], [1.124, 9.598, 23.551], [5.586, 6.279, 16.354], [1.897, 8.013, 17.76], [2.753, 5.387, 17.458], [5.231, 4.239, 18.18], [3.927, 4.949, 11.719], [5.863, 9.52, 18.498], [3.81, 6.64, 16.688], [10.3, 5.6, 15.093], [6.056, 3.475, 14.622], [7.434, 4.82, 14.821], [2.162, 3.284, 15.468], [7.838, 8.385, 14.889], [5.037, 4.576, 13.528], [0.567, 9.402, 17.537], [9.978, 7.789, 17.884], [8.015, 5.13, 17.56], [7.018, 2.352, 13.582], [6.062, 6.668, 14.18], [6.623, 7.733, 10.415], [3.915, 9.736, 16.031], [7.364, 6.66, 12.334], [3.284, 7.607, 15.228]]}, "run_times": ["melt and quench of 2 cells with the learned potential PET-MAD, 64 runs (164 atoms): 2,057 to 6,006 s each on 4 vCPUs (AMD EPYC, Intel Xeon).", "r²SCAN relaxation in VASP, 128 runs (164 atoms): 803 to 10,857 s each on 16 vCPUs (AMD EPYC, Intel Xeon).", "HSE06 single point in VASP, 4 runs (164 atoms): 1,574 to 2,315 s each on 16 vCPUs (AMD EPYC, Intel Xeon)."]}